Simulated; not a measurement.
{"formula": "Na3B3O4(OH)4", "space_group": "Cc", "property": "piezoelectric response", "method": {"name": "r²SCAN, from the Berry phases and stresses of strained cells, the Born charges and the vibrations at Γ, at 0 K", "program": "dft", "known_error": "In our tests of r²SCAN on three crystals like wurtzite, d₃₃ was 2 to 20% from the measured one, and a soft crystal's coefficients, or those whose electrons' and atoms' parts largely cancel, can be much further off."}, "notes": ["The H nuclei's zero-point motion is left out, and can change the response greatly where a hydrogen bond is short or a group of atoms turns easily.", "The coefficients are the independent ones of one domain, in Voigt's notation, with x along a and y in the plane of a and b. e is for a held strain, and d for a free crystal. Both change sign in the inverted crystal.", "The remaining notes are on the crystal's structure and ground state.", "The gap in r²SCAN is typically 20 to 30% too narrow, by our tests."], "structure": {"cell": {"a": 12.804, "b": 7.696, "c": 6.932, "beta": 98.44}, "sites": [["Na", "4a", 0, 0.0122, 0], ["Na", "4a", 0.09, 0.4079, 0.4232], ["Na", "4a", 0.3447, 0.0905, 0.5342], ["H", "4a", 0.0459, 0.2728, 0.8571], ["H", "4a", 0.1473, 0.0405, 0.3159], ["H", "4a", 0.206, 0.2256, 0.8372], ["H", "4a", 0.3812, 0.2492, 0.8915], ["B", "4a", 0.1977, 0.2181, 0.1355], ["B", "4a", 0.2868, 0.4874, 0.6909], ["B", "4a", 0.3973, 0.2387, 0.1906], ["O", "4a", 0.1187, 0.1465, 0.2502], ["O", "4a", 0.1616, 0.1682, 0.9273], ["O", "4a", 0.1956, 0.4109, 0.1528], ["O", "4a", 0.2811, 0.3139, 0.7], ["O", "4a", 0.3003, 0.1469, 0.2062], ["O", "4a", 0.3846, 0.4294, 0.2186], ["O", "4a", 0.4352, 0.2119, 1.0004], ["O", "4a", 0.4769, 0.1684, 0.3455]], "relaxed_in": "r²SCAN", "starting_structure": "a measured one from the Crystallography Open Database"}, "values": {"largest_longitudinal_e_C_per_m2": 0.59, "largest_longitudinal_d_pC_per_N": 12.3, "largest_shear_d_pC_per_N": 19.1, "size_of_hydrostatic_d_pC_per_N": 9.4, "largest_longitudinal_g_mV_m_per_N": 176, "largest_thickness_coupling_k2_percent": 5.0, "largest_shear_thickness_coupling_k2_percent": 5.4, "largest_clamped_film_e31f_C_per_m2": 0.61, "largest_harvesting_figure_GPa": 6.0, "e_C_per_m2": {"e11": -0.45, "e12": -0.16, "e13": -0.44, "e15": -0.07, "e24": 0.01, "e26": -0.18, "e31": -0.21, "e32": 0.46, "e33": -0.16, "e35": -0.11}, "d_pC_per_N": {"d11": -2.8, "d12": 3.7, "d13": -10.0, "d15": -1.0, "d24": -0.8, "d26": -8.6, "d31": -2.6, "d32": 10.4, "d33": -10.2, "d35": -1.1}, "elastic_constants_GPa": {"C11": 97.4, "C12": 35.0, "C13": 30.1, "C22": 94.0, "C23": 42.1, "C33": 51.3, "C44": 19.5, "C55": 31.1, "C66": 20.9, "C15": 10.8, "C25": -5.9, "C35": -1.7, "C46": -2.9}}, "ground_state": {"method": "r²SCAN", "program": "dft", "energy_above_hull_meV_per_atom": 1, "magnetic_order": "none"}, "notes_on_the_results": {"notes": ["The longitudinal e is largest in size along (x, y, z) = (0.82, 0.00, 0.57), at −0.59 C/m². Of that, −0.11 comes from the electrons with the atoms held, and −0.48 from the atoms' shifts.", "A plate's most nearly longitudinal thickness vibration has a coupling k² of up to 5.0%, with the plate's normal along (x, y, z) = (0.77, 0.00, 0.64). Along it, the static permittivity with the cell held is 7.0, and the stiffness against stretching is 98 GPa. A shear thickness vibration's k² is up to 5.4%, with the normal along (x, y, z) = (0.03, 0.55, 0.84). Its motion is along (x, y, z) = (0.16, 0.70, −0.69), with an e of 0.21 C/m² in size and a stiffness at zero field of 13.4 GPa. The static permittivity along that normal is 6.7.", "In a film that its substrate holds in the plane, the transverse coefficient e₃₁,f, which is the charge on its faces for a stretch in the plane, is up to 0.61 C/m² in size, with the film's normal along (x, y, z) = (0.28, 0.00, 0.96). With that normal, e₃₁,f is +0.61 C/m² for a stretch along (x, y, z) = (0.00, 1.00, 0.00), against −0.05 for one across that. Of the +0.61, −0.15 comes from the electrons with the atoms held, and +0.76 from the atoms' shifts. The harvesting figure e₃₁,f²/ε is up to 6.0 GPa, with the normal along (x, y, z) = (0.23, 0.00, 0.97), where the film's relative permittivity is 7.0.", "In size, the largest longitudinal d is 12.3 pC/N, along (x, y, z) = (0.35, 0.00, 0.94). The largest voltage coefficient g of a plate with electrodes on its faces, which is d over the free crystal's permittivity, both along its normal, is 176 mV m/N, along (x, y, z) = (0.30, 0.00, 0.95). The largest shear coefficient of any cut is 19.1 pC/N in size, with the field along (x, y, z) = (0.85, 0.00, 0.52), and the shear in the plane normal to the field. The hydrostatic coefficient, which is the polarisation that an equal pressure on all sides gives, is 9.4 pC/N in size."]}, "run_times": {"this_property": ["r²SCAN DFPT Γ-point phonons, permittivity and Born charges with their ground state (36 atoms, 30 k-points, further k-points of its own for the field's response): 2.3 min on 16 vCPUs (Intel Xeon).", "r²SCAN single point with Berry-phase polarisation, 9 runs (36 atoms, 4×4×4 k-mesh): 7 to 33 s each on 16 vCPUs, summing to 2.7 min.", "Together these used 81 vCPU-minutes."]}}